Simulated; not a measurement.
{"formula": "La5Al2Sn", "space_group": "I4/mcm", "property": "electric field gradients and quadrupole couplings", "method": {"name": "r²SCAN", "program": "dft", "known_error": "These runs use the DFT code's usual PAW data, as the ground state did."}, "notes": ["The gradients are for atoms at rest. Vzz is the tensor's principal value of largest size. A coupling is the size of eQVzz/h, for the isotope's tabulated quadrupole moment Q (Stone, IAEA, INDC(NDS)-0833, 2021). A site's number counts its element's sites in the structure's order.", "Spin–orbit coupling is left out, which can move the gradients at and beside Sn. In our tests it moved some heavy elements' by next to nothing, and Bi's in Bi₂Se₃ by over half.", "The gradients are those of the magnetic state, whose order, uneven filling of the orbitals or slight distortion can give a site a gradient or an asymmetry that the structure's symmetry forbids. Where it makes a site's atoms differ, the largest is given. An NQR line leaves out the hyperfine field of that order, which would split it.", "The remaining notes are on the crystal's structure and ground state.", "r²SCAN can give a metal moments that are too large, or that the real one lacks, and can choose the wrong order."], "caution": "Some of these results are doubtful; see the notes after them.", "values": {"sites": {"La1": {"Vzz_1e21_V_per_m2": 4.59, "asymmetry": 0.0, "isotope": "139La", "quadrupole_coupling_size_MHz": 22.8, "highest_NQR_line_MHz": 4.9}, "La2": {"Vzz_1e21_V_per_m2": 10.5, "asymmetry": 0.11, "isotope": "139La", "quadrupole_coupling_size_MHz": 52.5, "highest_NQR_line_MHz": 11.2}, "Al": {"Vzz_1e21_V_per_m2": -0.68, "asymmetry": 0.92, "Vzz_axis": "at right angles to c", "isotope": "27Al", "quadrupole_coupling_size_MHz": 2.4, "highest_NQR_line_MHz": 0.643}, "Sn": {"Vzz_1e21_V_per_m2": -4.6, "asymmetry": 0.0}}}, "structure": {"cell": {"a": 8.549, "c": 13.993}, "sites": [["La", "4c", 0, 0, 0], ["La", "16l", 0.1729, 0.6729, 0.1487], ["Al", "8h", 0.3842, 0.8842, 0], ["Sn", "4a", 0, 0, 0.25]], "relaxed_in": "r²SCAN", "starting_structure": "a calculated one from the Alexandria database"}, "ground_state": {"method": "r²SCAN", "program": "dft", "energy_above_hull_meV_per_atom": 5, "magnetic_order": "ferromagnetic"}, "notes_on_the_results": {"notes": ["At La1, La2 and Sn, a coarser mesh of k-points may change the gradient by up to a quarter, or by 0.04 × 10²¹ V/m² where it is small.", "Where the asymmetry is near 1, Vzz's sign and axis say little."]}, "run_times": {"this_property": ["r²SCAN single point with electric field gradients (16 atoms, 432 k-points, spin-polarised): 2.1 min on 16 vCPUs (Intel Xeon).", "r²SCAN single point with electric field gradients on a coarser k-mesh as a check (16 atoms, 200 k-points, spin-polarised): 5.2 min on 4 vCPUs (Intel Xeon).", "Together these used 55 vCPU-minutes."]}}